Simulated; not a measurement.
{"formula": "Ti5NbBi2", "space_group": "I4/mmm", "property": "magnetic moments under pressure", "method": {"name": "r²SCAN, from cells of slightly less and more volume with the shape and atoms relaxed, at 0 K", "program": "dft", "known_error": "In our tests of r²SCAN on three strongly magnetic metals, the net moment's fall with pressure was within 12% of the measured one in two of them, but three times too small in YFe₂, and in 29 crystals whose d ln m/d ln V was 1 or more, another meta-GGA found no magnetic order in half, and typically differed by a factor of two in the rest."}, "notes": ["The values leave out spin–orbit coupling.", "The remaining notes are on the crystal's structure and ground state.", "r²SCAN can give a metal moments that are too large, or that the real one lacks, and can choose the wrong order."], "caution": "The crystal's structure or ground state is in some doubt; see the notes after the results.", "values": {"log_moment_slope_with_log_volume": 5.49, "hydrostatic_bulk_modulus_GPa": 114}, "structure": {"cell": {"a": 4.993, "c": 12.135}, "sites": [["Ti", "2a", 0, 0, 0], ["Ti", "8g", 0, 0.5, 0.1186], ["Nb", "2b", 0, 0, 0.5], ["Bi", "4e", 0, 0, 0.2491]], "relaxed_in": "r²SCAN", "starting_structure": "a calculated one from the Alexandria database"}, "ground_state": {"method": "r²SCAN", "program": "dft", "energy_above_hull_meV_per_atom": 39, "magnetic_order": "antiferromagnetic"}, "notes_on_the_results": {"notes": ["With 2% less and more volume (steps of 0.02 in ln V), and the shape and atoms relaxed, in the same magnetic order, the pressure changes by +2.37 and −2.18 GPa, which is a bulk modulus of 114 GPa. Each 1% of volume changes a by 0.36% and c by 0.28%.", "The integral of the spin density's size, which is 0.23 μB per atom, changes by −11.50% when squeezed and by +10.48% when stretched, so d ln m/d ln V is 5.49.", "The remaining notes are on the crystal's structure and ground state.", "Another structure of this formula, one built by analogy with a form of Ti₅NbSb₂, in space group P-4m2, lies 13 meV per atom below the crystal.", "In its magnetic order, a distortion strains the crystal by up to 0.2% and shifts atoms by up to 0.02 Å, which is averaged out in the structure that is given."]}, "run_times": {"this_property": ["r²SCAN relaxation in a fixed cell, 7 runs (16 atoms, 288 k-points, spin-polarised): from 86 s (2 steps) to 3.1 min (3 steps) on 16 vCPUs (Intel Xeon), summing to 16 min."]}}